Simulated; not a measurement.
{"material": "amorphous SiO₂/largely crystalline HfO₂ with an oxide layer of 75% Ga and 25% Eu", "family": "dipole layers between amorphous silica and largely crystalline hafnia", "design": {"dopant": "Eu", "codopant": "Ga", "share": 75}, "added_cations_1e14_per_cm2": {"Eu": 1.81, "Ga": 5.44}, "method": "Learned potentials made this structure. NEP89 quenched the two films, and PET-MAD relaxed them, and then, with every mass set to 25 u, melted the middle of the stack at 5000 K, held it at 3200 K for 4.5 ps, cooled it to 1400 K in 9 ps and then to 100 K, and relaxed it. r²SCAN in VASP at 420 eV (PAW, Γ point, dipole correction) then relaxed it for up to 12 steps, towards 0.12 eV/Å. Atoms tagged 0 stayed where the potentials put them, and those tagged 2 moved as one body. A threshold shift is the vacuum step of a blank, which is the same stack with a layer of HfO₂, less this stack's. The learned potential is poor for open 4f shells, so it melted Y in place of Eu, and only the DFT relaxation tells the two apart. There Eu is trivalent, with its 4f electrons held in the core, so their levels are left out of the gap. Our DFT code has no PAW file of Eu, Gd or Yb with 4f in the core, so VASP calculated these cells. The undoped ones are our DFT code's.", "check_against_measurements": "This method missed its check: for six elements, differences between mean shifts were 0.32 V off, where 0.25 was allowed and predicting no change gives 0.44. That supports a large change's direction, and not its size. The other quantities are unchecked. No measured shift was compared for Eu. No measured shift was compared for Ga.", "limits": "There is no silicon channel, gate metal or fixed charge, and the layer was put at the interface by hand. The potentials have no explicit long-range electrostatics. PET-MAD's energies favour large dipoles more than r²SCAN's do, so it probably exaggerates differences between layers. The slab's free faces can set its gap. The melt's height is fixed by an assumed volume for each oxide, which the added thickness mostly repeats.", "note": "This is one small glass. Its step scatters from glass to glass by 0.6 to 1.2 V, depending on the layer, so only the mean of many is a prediction. A state's shares are of its weight inside VASP's PAW spheres, and another division would give other shares.", "zero_of_the_shifts": "The blank only adds HfO₂ to HfO₂, which should shift nothing, yet its vacuum step lies 0.26 ± 0.05 V from that of the stack with no layer, for an unknown cause. So the zero of these shifts is unsure by about that much, and those from the blank were mostly more negative than the measured ones. This layer's mean shift is negative from the blank and positive from the stack with no layer, so the calculation doesn't show which way it moves a threshold.", "threshold_shift_of_all_cells_V": {"mean": -0.096, "standard_error": 0.076, "cells": 128, "mean_from_the_stack_with_no_layer": 0.169}, "r2SCAN": {"vacuum_step_hafnia_less_silica_eV": -1.154, "slab_gap_eV": 3.863, "highest_filled_state_shares": {"O": 0.93, "Si": 0.0, "Hf": 0.06, "Ga": 0.0, "Eu": 0.01}, "lowest_empty_state_shares": {"O": 0.41, "Si": 0.06, "Hf": 0.15, "Ga": 0.33, "Eu": 0.05}, "threshold_shift_V": -0.472, "largest_force_left_eV_per_angstrom": 0.168, "dopants": {"Eu": {"effective_coordination_number": 5.11, "oxygen_bond_angstrom": 2.312, "share_of_its_oxygens_on_Si": 0.3, "share_of_its_oxygens_on_Hf": 0.6}, "Ga": {"effective_coordination_number": 4.06, "oxygen_bond_angstrom": 1.881, "share_of_its_oxygens_on_Si": 0.47, "share_of_its_oxygens_on_Hf": 0.42}}, "Si_O_Si_bridges": 43, "oxygens_on_one_Si": 10, "O_O_bonds": 0}, "structure_from_the_learned_potentials": {"cell_angstrom": [10.5, 10.5, 29.0], "elements": "O Si O O O O O O O O O O O Si Si Si O O Si Si O O O O Si Si O Si Si O Si O Si O O O O Si O Si Si O O O Si O O O O O Si O O O O O O O Si O Si O Si O O Si Si Si Si O O O O Hf O O O Hf O O O Hf O O Hf O O Hf Hf O O Hf O O O O Hf O O O O Hf Hf O Hf O Hf Hf O Hf O O O Hf O O Hf O O Hf O O O Hf Hf O Hf O O O O Hf Hf O O Hf O O O O O Hf O O O O Ga Ga O O Eu O Ga O O Ga O O O Eu O Ga Ga O", "tags": "10011000111011110011001000001110011011000111110101101001111000011100110012112122211122112221111112212122222121121222112122112111221221122111222111111111111111111111", "positions_angstrom": [[8.822, 10.498, 12.104], [8.002, 7.991, 6.205], [7.133, 3.147, 7.576], [9.426, 5.342, 11.783], [1.331, 6.277, 10.758], [8.863, 3.274, 5.668], [6.727, 7.056, 5.818], [1.797, 2.548, 8.655], [8.816, 7.954, 12.774], [3.021, 3.527, 14.166], [3.112, 7.97, 9.964], [3.029, 1.208, 6.741], [0.601, 9.377, 12.16], [5.363, 5.166, 11.655], [0.401, 5.058, 11.284], [1.788, 9.527, 13.28], [7.755, 9.486, 5.543], [6.931, 1.698, 5.319], [1.706, 4.392, 14.066], [4.703, 10.229, 12.394], [6.109, 5.636, 7.951], [7.339, 0.576, 7.68], [0.29, 4.052, 10.033], [2.779, 5.827, 8.557], [5.842, 5.8, 6.364], [6.678, 1.872, 8.446], [9.803, 2.257, 8.124], [6.895, 0.259, 6.121], [4.444, 8.8, 9.598], [2.327, 7.982, 13.395], [2.992, 7.177, 14.624], [10.271, 7.116, 8.336], [10.006, 3.238, 6.805], [1.887, 0.413, 17.609], [0.446, 4.001, 15.099], [5.298, 10.439, 6.123], [6.129, 5.088, 10.272], [6.418, 2.308, 11.636], [10.113, 4.796, 7.251], [2.876, 5.554, 6.957], [8.895, 7.682, 8.995], [6.755, 2.066, 10.046], [10.253, 1.662, 10.655], [4.87, 9.638, 10.904], [9.532, 9.044, 11.802], [10.097, 2.034, 13.382], [8.03, 8.326, 7.79], [3.871, 5.713, 11.218], [1.516, 6.285, 6.372], [5.399, 9.277, 13.586], [9.331, 1.538, 12.02], [4.183, 9.732, 8.289], [5.578, 1.099, 12.321], [0.881, 2.665, 6.156], [4.234, 6.1, 6.233], [9.316, 8.68, 10.217], [3.118, 10.38, 12.756], [4.974, 1.664, 15.425], [2.799, 6.391, 10.105], [3.01, 3.944, 6.764], [10.464, 6.344, 6.912], [6.355, 4.455, 5.549], [4.367, 0.51, 7.327], [1.975, 5.867, 14.858], [1.22, 4.45, 12.553], [6.455, 6.319, 9.319], [2.219, 2.569, 7.075], [7.271, 3.165, 5.963], [0.305, 2.576, 9.406], [5.637, 7.706, 9.424], [9.401, 7.14, 5.906], [5.075, 1.674, 8.229], [7.005, 10.107, 19.811], [9.176, 10.102, 23.253], [2.659, 3.615, 16.948], [0.375, 7.095, 20.041], [5.676, 8.638, 21.859], [9.023, 6.716, 19.356], [2.176, 0.861, 21.673], [2.177, 3.386, 21.861], [7.427, 0.895, 23.628], [5.731, 8.626, 19.325], [0.432, 2.502, 19.96], [7.056, 7.246, 15.26], [7.425, 7.52, 22.149], [3.924, 6.146, 23.62], [5.572, 3.374, 19.148], [7.076, 5.438, 16.378], [2.176, 10.103, 23.254], [3.927, 8.954, 23.68], [9.174, 0.856, 21.67], [5.743, 1.352, 19.403], [7.742, 2.045, 19.98], [4.398, 6.508, 14.294], [10.152, 9.03, 16.421], [5.955, 6.01, 17.94], [8.233, 8.421, 16.736], [3.926, 0.896, 23.624], [2.176, 8.636, 21.862], [6.359, 6.252, 12.528], [5.677, 6.112, 21.668], [2.124, 3.226, 18.937], [3.926, 2.271, 22.154], [9.176, 3.381, 21.864], [5.676, 4.855, 23.25], [7.423, 3.706, 23.679], [3.925, 7.522, 22.151], [9.124, 3.147, 18.765], [7.425, 8.954, 23.676], [2.249, 6.74, 19.378], [3.469, 1.933, 19.78], [0.427, 3.703, 23.679], [8.082, 4.833, 19.581], [5.677, 10.104, 23.253], [9.178, 8.633, 21.861], [0.423, 6.144, 23.629], [9.036, 0.092, 19.594], [7.808, 10.007, 15.566], [9.18, 6.105, 21.668], [2.287, 0.018, 19.56], [2.17, 6.11, 21.67], [3.927, 3.705, 23.679], [0.29, 4.165, 18.074], [1.608, 9.058, 16.834], [0.426, 7.516, 22.154], [8.858, 8.695, 18.68], [6.059, 5.146, 19.67], [6.253, 8.755, 17.429], [0.427, 8.952, 23.681], [7.426, 6.147, 23.62], [7.957, 3.747, 17.174], [2.176, 4.854, 23.252], [7.425, 2.268, 22.154], [4.153, 7.362, 20.019], [2.939, 4.875, 19.413], [0.426, 2.268, 22.153], [5.676, 3.388, 21.859], [2.312, 8.675, 18.688], [8.67, 6.461, 17.338], [1.531, 6.615, 17.446], [5.679, 0.862, 21.672], [9.176, 4.853, 23.253], [0.424, 0.893, 23.625], [4.431, 10.154, 19.355], [8.299, 5.048, 14.387], [7.202, 7.265, 20.079], [6.707, 2.505, 16.268], [1.24, 4.965, 16.68], [8.182, 2.167, 15.164], [5.665, 4.078, 15.864], [5.648, 10.202, 15.852], [5.559, 3.626, 12.142], [9.201, 3.446, 14.319], [1.239, 10.102, 14.7], [3.163, 8.27, 15.821], [3.999, 3.204, 15.652], [8.013, 6.519, 9.623], [0.404, 10.121, 19.986], [6.303, 1.172, 17.518], [9.709, 0.591, 15.551], [7.962, 2.46, 12.16], [8.337, 6.195, 12.911], [5.85, 7.487, 13.878], [9.33, 1.244, 17.924]]}, "structure_after_r2SCAN": {"cell_angstrom": [10.5, 10.5, 29.0], "elements": "O Si O O O O O O O O O O O Si Si Si O O Si Si O O O O Si Si O Si Si O Si O Si O O O O Si O Si Si O O O Si O O O O O Si O O O O O O O Si O Si O Si O O Si Si Si Si O O O O Hf O O O Hf O O O Hf O O Hf O O Hf Hf O O Hf O O O O Hf O O O O Hf Hf O Hf O Hf Hf O Hf O O O Hf O O Hf O O Hf O O O Hf Hf O Hf O O O O Hf Hf O O Hf O O O O O Hf O O O O Ga Ga O O Eu O Ga O O Ga O O O Eu O Ga Ga O", "tags": "10011000111011110011001000001110011011000111110101101001111000011100110012112122211122112221111112212122222121121222112122112111221221122111222111111111111111111111", "positions_angstrom": [[8.791, 10.493, 12.029], [8.002, 7.991, 6.205], [7.133, 3.147, 7.576], [9.39, 5.392, 11.708], [1.312, 6.271, 10.729], [8.863, 3.274, 5.668], [6.727, 7.056, 5.818], [1.797, 2.548, 8.655], [8.815, 7.964, 12.743], [2.856, 3.373, 14.004], [3.115, 7.969, 9.973], [3.029, 1.208, 6.741], [0.586, 9.391, 12.072], [5.345, 5.124, 11.599], [0.339, 5.059, 11.179], [1.82, 9.471, 13.138], [7.755, 9.486, 5.543], [6.931, 1.698, 5.319], [1.585, 4.299, 13.891], [4.701, 10.245, 12.31], [6.109, 5.636, 7.951], [7.339, 0.576, 7.68], [0.192, 4.088, 9.91], [2.779, 5.827, 8.557], [5.842, 5.8, 6.364], [6.678, 1.872, 8.446], [9.803, 2.257, 8.124], [6.895, 0.259, 6.121], [4.446, 8.787, 9.578], [2.384, 7.932, 13.162], [2.96, 7.052, 14.392], [10.271, 7.116, 8.336], [10.006, 3.238, 6.805], [1.645, 0.261, 17.32], [0.288, 4.002, 14.92], [5.298, 10.439, 6.123], [6.11, 5.015, 10.213], [6.445, 2.302, 11.627], [10.113, 4.796, 7.251], [2.876, 5.554, 6.957], [8.895, 7.682, 8.995], [6.774, 2.032, 10.044], [10.307, 1.665, 10.642], [4.899, 9.696, 10.816], [9.516, 9.045, 11.761], [10.099, 1.942, 13.353], [8.03, 8.326, 7.79], [3.854, 5.672, 11.175], [1.516, 6.285, 6.372], [5.333, 9.217, 13.453], [9.354, 1.508, 11.97], [4.183, 9.732, 8.289], [5.621, 1.086, 12.315], [0.881, 2.665, 6.156], [4.234, 6.1, 6.233], [9.307, 8.698, 10.182], [3.106, 10.39, 12.631], [4.754, 1.524, 15.298], [2.788, 6.388, 10.098], [3.01, 3.944, 6.764], [10.464, 6.344, 6.912], [6.355, 4.455, 5.549], [4.367, 0.51, 7.327], [1.903, 5.793, 14.592], [1.125, 4.299, 12.372], [6.452, 6.293, 9.326], [2.219, 2.569, 7.075], [7.271, 3.165, 5.963], [0.305, 2.583, 9.385], [5.624, 7.675, 9.441], [9.401, 7.14, 5.906], [5.075, 1.674, 8.229], [6.848, 9.995, 19.577], [8.996, 9.982, 22.952], [2.437, 3.5, 16.77], [0.211, 6.974, 19.763], [5.495, 8.519, 21.558], [8.853, 6.585, 19.109], [1.995, 0.742, 21.372], [1.996, 3.267, 21.56], [7.246, 0.776, 23.328], [5.566, 8.54, 19.125], [0.26, 2.382, 19.711], [6.98, 7.133, 15.063], [7.244, 7.4, 21.848], [3.744, 6.027, 23.32], [5.403, 3.256, 18.853], [6.942, 5.29, 16.153], [1.996, 9.984, 22.953], [3.747, 8.834, 23.38], [8.994, 0.736, 21.369], [5.572, 1.256, 19.134], [7.552, 1.944, 19.72], [4.361, 6.365, 14.06], [10.031, 8.835, 16.156], [5.766, 5.852, 17.654], [8.11, 8.285, 16.516], [3.746, 0.776, 23.323], [1.996, 8.517, 21.561], [6.353, 6.258, 12.366], [5.496, 5.993, 21.367], [1.947, 3.169, 18.758], [3.745, 2.152, 21.853], [8.995, 3.262, 21.564], [5.496, 4.736, 22.949], [7.242, 3.586, 23.378], [3.744, 7.403, 21.85], [8.92, 3.051, 18.553], [7.244, 8.834, 23.375], [2.084, 6.661, 19.11], [3.294, 1.843, 19.512], [0.247, 3.583, 23.378], [7.862, 4.718, 19.32], [5.496, 9.985, 22.952], [8.997, 8.513, 21.56], [0.243, 6.024, 23.328], [8.871, -0.049, 19.343], [7.652, 9.9, 15.452], [8.999, 5.986, 21.367], [2.094, -0.085, 19.244], [1.99, 5.991, 21.37], [3.746, 3.586, 23.378], [0.09, 4.137, 17.937], [1.479, 8.881, 16.547], [0.245, 7.397, 21.854], [8.735, 8.567, 18.45], [5.839, 5.032, 19.383], [6.155, 8.549, 17.268], [0.246, 8.833, 23.38], [7.245, 6.027, 23.32], [7.829, 3.606, 16.927], [1.995, 4.735, 22.951], [7.244, 2.149, 21.854], [3.982, 7.271, 19.754], [2.824, 4.815, 19.14], [0.246, 2.148, 21.852], [5.495, 3.268, 21.558], [2.176, 8.573, 18.434], [8.505, 6.316, 17.121], [1.37, 6.549, 17.18], [5.498, 0.742, 21.371], [8.996, 4.734, 22.952], [0.243, 0.774, 23.324], [4.275, 10.075, 18.979], [8.16, 4.953, 14.243], [7.027, 7.146, 19.799], [6.527, 2.359, 16.014], [1.024, 4.875, 16.501], [8.0, 2.034, 14.914], [5.512, 3.954, 15.63], [5.397, 10.005, 15.755], [5.574, 3.606, 12.131], [9.049, 3.348, 14.165], [1.288, 9.936, 14.599], [3.13, 8.107, 15.628], [3.821, 3.087, 15.501], [8.005, 6.522, 9.625], [0.24, 10.0, 19.721], [6.209, 1.043, 17.304], [9.608, 0.506, 15.446], [8.011, 2.488, 12.111], [8.306, 6.206, 12.864], [5.776, 7.435, 13.709], [9.173, 1.144, 17.715]]}, "run_times": ["melt and quench of 2 cells with the learned potential PET-MAD, 64 runs (164 atoms): 3,142 to 5,667 s each on 4 vCPUs (AMD EPYC).", "r²SCAN relaxation in VASP, 128 runs (164 atoms): 1,102 to 7,473 s each on 16 vCPUs (AMD EPYC, Intel Xeon).", "HSE06 single point in VASP, 4 runs (164 atoms): 1,458 to 1,995 s each on 16 vCPUs (AMD EPYC, Intel Xeon)."]}